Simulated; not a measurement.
{"material": "amorphous SiO₂/largely crystalline HfO₂ with an oxide layer of 50% La and 50% Mo", "family": "dipole layers between amorphous silica and largely crystalline hafnia", "design": {"dopant": "La", "codopant": "Mo", "share": 50}, "added_cations_1e14_per_cm2": {"La": 3.63, "Mo": 3.63}, "method": "Learned potentials made this structure. NEP89 quenched the two films, and PET-MAD relaxed them, and then, with every mass set to 25 u, melted the middle of the stack at 5000 K, held it at 3200 K for 4.5 ps, cooled it to 1400 K in 9 ps and then to 100 K, and relaxed it. r²SCAN at 500 eV (PAW, Γ point, dipole correction) then relaxed it for up to 12 steps, towards 0.12 eV/Å. Atoms tagged 0 stayed where the potentials put them, and those tagged 2 moved as one body. The undoped stacks' and crystalline oxides' values were calculated beforehand in the DFT code, with the same PAW files. A threshold shift is the vacuum step of a blank, which is the same stack with a layer of HfO₂, less this stack's.", "check_against_measurements": "This method missed its check: for six elements, differences between mean shifts were 0.32 V off, where 0.25 was allowed and predicting no change gives 0.44. That supports a large change's direction, and not its size. The other quantities are unchecked. No measured shift was compared for Mo.", "limits": "There is no silicon channel, gate metal or fixed charge, and the layer was put at the interface by hand. The potentials have no explicit long-range electrostatics. PET-MAD's energies favour large dipoles more than r²SCAN's do, so it probably exaggerates differences between layers. The slab's free faces can set its gap. The melt's height is fixed by an assumed volume for each oxide, which the added thickness mostly repeats.", "note": "This is one small glass. Its step scatters from glass to glass by 0.6 to 1.2 V, depending on the layer, so only the mean of many is a prediction. A state's shares are as the DFT code divides it among the atoms, and another division would give other shares.", "zero_of_the_shifts": "The blank only adds HfO₂ to HfO₂, which should shift nothing, yet its vacuum step lies 0.26 ± 0.05 V from that of the stack with no layer, for an unknown cause. So the zero of these shifts is unsure by about that much, and those from the blank were mostly more negative than the measured ones.", "threshold_shift_of_all_cells_V": {"mean": -0.446, "standard_error": 0.066, "cells": 127, "mean_from_the_stack_with_no_layer": -0.179}, "r2SCAN": {"vacuum_step_hafnia_less_silica_eV": -0.765, "slab_gap_eV": 2.602, "highest_filled_state_shares": {"Si": 0.0, "O": 0.95, "Hf": 0.05, "Mo": 0.0, "La": 0.0}, "lowest_empty_state_shares": {"Si": 0.01, "O": 0.36, "Hf": 0.03, "Mo": 0.6, "La": 0.01}, "threshold_shift_V": -1.018, "largest_force_left_eV_per_angstrom": 0.198, "dopants": {"La": {"effective_coordination_number": 5.03, "oxygen_bond_angstrom": 2.406, "share_of_its_oxygens_on_Si": 0.24, "share_of_its_oxygens_on_Hf": 0.35}, "Mo": {"effective_coordination_number": 4.1, "oxygen_bond_angstrom": 1.782, "share_of_its_oxygens_on_Si": 0.12, "share_of_its_oxygens_on_Hf": 0.41}}, "Si_O_Si_bridges": 45, "oxygens_on_one_Si": 6, "O_O_bonds": 0}, "structure_from_the_learned_potentials": {"cell_angstrom": [10.5, 10.5, 30.0], "elements": "Si Si Si O O Si O Si O O O O O Si O Si O Si O O O Si O O Si O O O O O Si Si Si O Si Si O Si O O O O Si O Si O O O O O Si Si O O O Si Si O O O Si O O Si O O O O O O O O O O Hf O Hf Hf Hf O O Hf O O O O O O Hf Hf O Hf Hf O O Hf Hf O O Hf Hf Hf O O O Hf O Hf O Hf Hf O O O O O Hf O O Hf O O O O O O O O O O Hf O O O O O Hf O O Hf O O O Hf O Mo O La O O O O Mo O O Mo O La La Mo O La O O O O O O O O", "tags": "01111111100001010101110111110010001100111110011111000000000100001001011121112222112112211221212212122121211122121112112211112121121122212122222111111111111111111111111111", "positions_angstrom": [[6.223, 4.49, 6.387], [6.116, 4.194, 9.5], [8.498, 2.709, 10.186], [6.24, 5.697, 19.39], [3.432, 7.516, 12.599], [1.512, 5.511, 10.559], [0.876, 5.1, 9.138], [10.296, 7.349, 12.278], [0.454, 5.915, 11.783], [4.187, 0.811, 5.736], [7.568, 8.087, 5.838], [6.368, 3.982, 7.915], [7.666, 4.291, 5.639], [6.991, 10.336, 12.125], [9.73, 7.758, 7.319], [4.84, 1.799, 11.366], [4.166, 2.169, 7.93], [9.67, 0.873, 12.175], [9.373, 4.705, 7.573], [8.568, 1.908, 11.559], [6.011, 1.162, 12.353], [3.292, 7.909, 11.077], [4.89, 8.663, 6.191], [0.149, 0.236, 11.02], [7.159, 7.436, 12.269], [5.479, 5.662, 9.645], [6.399, 6.242, 12.97], [7.082, 10.27, 10.54], [3.679, 10.112, 8.03], [10.27, 10.38, 7.047], [7.498, 0.171, 9.05], [9.988, 9.17, 8.061], [6.169, 7.696, 6.647], [6.127, 0.39, 8.212], [5.917, 7.242, 9.675], [2.88, 3.67, 12.552], [9.416, 6.224, 5.29], [9.2, 7.764, 5.784], [9.97, 3.244, 9.955], [2.352, 4.248, 11.13], [4.69, 8.096, 10.262], [3.638, 2.251, 12.303], [0.912, 9.377, 10.358], [8.571, 9.499, 8.738], [10.389, 3.931, 8.586], [7.194, 7.313, 10.658], [8.133, 1.669, 9.01], [7.56, 4.027, 10.251], [2.465, 6.764, 10.252], [8.513, 10.354, 12.83], [9.216, 4.729, 5.943], [3.746, 9.859, 6.41], [6.428, 7.874, 8.27], [5.076, 3.48, 5.781], [2.205, 9.547, 5.869], [0.645, 10.102, 5.714], [0.906, 2.618, 6.044], [0.977, 9.071, 8.681], [0.717, 1.18, 5.242], [5.316, 3.12, 10.489], [3.995, 2.358, 6.31], [5.842, 6.102, 6.349], [2.51, 2.918, 5.918], [4.596, 0.791, 8.693], [4.384, 0.736, 10.27], [0.59, 2.769, 7.664], [10.373, 3.712, 5.367], [2.411, 9.29, 10.905], [10.183, 8.895, 5.018], [6.486, 8.896, 12.634], [3.944, 4.661, 13.243], [6.456, 8.711, 15.278], [9.775, 4.625, 23.159], [4.764, 3.076, 20.845], [8.259, 4.792, 19.643], [0.8, 4.476, 17.633], [1.026, 0.49, 23.452], [6.275, 8.399, 24.549], [2.771, 3.152, 24.552], [6.275, 9.872, 23.16], [3.826, 7.691, 15.753], [9.647, 1.782, 20.724], [6.275, 1.9, 22.967], [2.614, 8.646, 18.692], [4.456, 8.47, 20.732], [4.523, 1.856, 24.924], [1.025, 1.86, 24.925], [4.533, 0.559, 21.316], [6.273, 1.71, 20.876], [9.775, 3.154, 24.552], [2.776, 9.875, 23.166], [9.927, 7.51, 20.881], [6.272, 3.151, 24.551], [1.037, 5.982, 21.333], [1.025, 7.108, 24.925], [9.778, 8.403, 24.554], [4.511, 9.878, 19.19], [2.775, 1.903, 22.966], [9.856, 6.182, 19.333], [4.525, 0.489, 23.451], [4.523, 5.737, 23.445], [8.017, 9.808, 19.007], [6.278, 7.149, 22.962], [4.545, 5.992, 21.342], [8.021, 1.856, 24.923], [9.916, 5.323, 16.571], [8.116, 8.469, 20.592], [2.882, 1.776, 20.784], [8.026, 7.106, 24.918], [1.024, 5.742, 23.449], [6.272, 7.304, 20.722], [1.021, 4.303, 24.978], [5.005, 2.672, 15.185], [1.001, 1.098, 21.233], [0.777, 9.787, 16.54], [4.524, 4.297, 24.973], [1.052, 4.872, 19.506], [2.816, 6.045, 19.354], [9.781, 1.905, 22.968], [2.776, 8.401, 24.552], [8.725, 7.389, 12.746], [4.771, 3.76, 17.978], [8.02, 5.998, 21.295], [8.014, 0.682, 21.391], [8.023, 4.298, 24.974], [6.284, 0.463, 19.254], [9.777, 9.875, 23.165], [6.189, 8.351, 18.917], [1.106, 8.533, 21.098], [6.274, 4.622, 23.16], [2.712, 7.438, 20.881], [10.03, 3.671, 20.148], [4.526, 7.104, 24.918], [2.774, 7.152, 22.965], [9.786, 7.154, 22.966], [3.153, 0.789, 19.143], [8.024, 5.737, 23.447], [9.308, 0.8, 19.089], [2.772, 4.625, 23.163], [8.025, 0.487, 23.452], [4.527, 9.546, 24.976], [8.024, 9.547, 24.977], [1.027, 9.551, 24.982], [4.334, 4.682, 19.786], [2.494, 3.563, 19.979], [1.046, 8.606, 17.775], [7.606, 3.037, 20.265], [6.837, 6.958, 17.07], [2.963, 4.609, 15.909], [0.234, 5.23, 14.657], [0.789, 7.083, 16.856], [4.13, 10.179, 14.273], [4.549, 4.001, 16.217], [10.405, 8.238, 10.924], [8.218, 4.95, 17.632], [10.261, 3.507, 14.083], [8.858, 3.965, 13.168], [9.176, 8.878, 15.106], [6.252, 4.165, 13.432], [4.749, 9.216, 15.522], [0.529, 7.931, 13.585], [2.409, 6.494, 14.289], [1.6, 3.472, 13.503], [8.208, 9.132, 17.194], [4.643, 10.023, 17.12], [9.638, 3.239, 15.697], [5.754, 5.21, 15.63], [10.343, 1.62, 13.422], [10.233, 8.747, 18.951], [8.731, 6.833, 15.783]]}, "structure_after_r2SCAN": {"cell_angstrom": [10.5, 10.5, 30.0], "elements": "Si Si Si O O Si O Si O O O O O Si O Si O Si O O O Si O O Si O O O O O Si Si Si O Si Si O Si O O O O Si O Si O O O O O Si Si O O O Si Si O O O Si O O Si O O O O O O O O O O Hf O Hf Hf Hf O O Hf O O O O O O Hf Hf O Hf Hf O O Hf Hf O O Hf Hf Hf O O O Hf O Hf O Hf Hf O O O O O Hf O O Hf O O O O O O O O O O Hf O O O O O Hf O O Hf O O O Hf O Mo O La O O O O Mo O O Mo O La La Mo O La O O O O O O O O", "tags": "01111111100001010101110111110010001100111110011111000000000100001001011121112222112112211221212212122121211122121112112211112121121122212122222111111111111111111111111111", "positions_angstrom": [[6.223, 4.49, 6.387], [6.204, 4.197, 9.511], [8.556, 2.694, 10.25], [6.944, 5.123, 19.826], [3.471, 7.519, 12.557], [1.6, 5.488, 10.537], [0.903, 5.076, 9.138], [10.4, 7.258, 12.334], [0.548, 5.846, 11.773], [4.187, 0.811, 5.736], [7.568, 8.087, 5.838], [6.368, 3.982, 7.915], [7.666, 4.291, 5.639], [7.03, 10.221, 12.156], [9.73, 7.758, 7.319], [4.955, 1.774, 11.358], [4.166, 2.169, 7.93], [9.711, 0.832, 12.218], [9.373, 4.705, 7.573], [8.668, 1.977, 11.668], [6.088, 1.087, 12.345], [3.326, 7.909, 11.036], [4.89, 8.663, 6.191], [0.174, 0.235, 11.014], [7.264, 7.343, 12.302], [5.554, 5.656, 9.674], [6.503, 6.092, 12.917], [7.038, 10.155, 10.556], [3.679, 10.112, 8.03], [10.27, 10.38, 7.047], [7.472, 0.133, 9.095], [9.988, 9.17, 8.061], [6.169, 7.696, 6.647], [6.127, 0.39, 8.212], [5.98, 7.239, 9.7], [2.963, 3.665, 12.517], [9.416, 6.224, 5.29], [9.2, 7.764, 5.784], [10.025, 3.189, 9.939], [2.537, 4.271, 11.066], [4.744, 8.096, 10.26], [3.822, 2.291, 12.34], [0.944, 9.376, 10.372], [8.571, 9.499, 8.738], [10.389, 3.931, 8.586], [7.263, 7.312, 10.676], [8.11, 1.627, 9.134], [7.662, 4.049, 10.237], [2.498, 6.777, 10.196], [8.562, 10.282, 12.766], [9.216, 4.729, 5.943], [3.746, 9.859, 6.41], [6.428, 7.874, 8.27], [5.076, 3.48, 5.781], [2.205, 9.547, 5.869], [0.645, 10.102, 5.714], [0.906, 2.618, 6.044], [0.977, 9.071, 8.681], [0.717, 1.18, 5.242], [5.452, 3.078, 10.478], [3.995, 2.358, 6.31], [5.842, 6.102, 6.349], [2.51, 2.918, 5.918], [4.596, 0.791, 8.693], [4.396, 0.752, 10.27], [0.59, 2.769, 7.664], [10.373, 3.712, 5.367], [2.462, 9.302, 10.867], [10.183, 8.895, 5.018], [6.558, 8.78, 12.722], [3.947, 4.652, 13.325], [7.097, 8.086, 15.515], [10.484, 4.053, 23.591], [5.491, 2.504, 21.13], [8.96, 4.224, 20.047], [1.412, 3.891, 18.012], [1.735, -0.082, 23.884], [6.984, 7.827, 24.981], [3.48, 2.58, 24.983], [6.984, 9.301, 23.591], [4.15, 7.809, 15.572], [10.356, 1.241, 21.152], [6.983, 1.328, 23.398], [3.256, 8.175, 18.998], [5.119, 7.896, 21.147], [5.232, 1.284, 25.356], [1.734, 1.289, 25.356], [5.239, 0.005, 21.749], [6.987, 1.153, 21.307], [10.484, 2.582, 24.983], [3.485, 9.304, 23.597], [10.617, 6.933, 21.311], [6.981, 2.579, 24.982], [1.741, 5.41, 21.756], [1.734, 6.537, 25.356], [10.487, 7.831, 24.985], [5.217, 9.31, 19.637], [3.484, 1.331, 23.398], [10.547, 5.619, 19.763], [5.233, -0.083, 23.882], [5.231, 5.165, 23.876], [8.728, 9.274, 19.503], [6.987, 6.577, 23.394], [5.23, 5.409, 21.763], [8.73, 1.284, 25.354], [10.588, 4.832, 16.943], [8.813, 7.896, 21.09], [3.596, 1.232, 21.188], [8.735, 6.534, 25.35], [1.733, 5.17, 23.88], [6.977, 6.71, 21.176], [1.73, 3.731, 25.409], [5.148, 2.721, 15.28], [1.719, 0.556, 21.651], [1.288, 9.174, 16.855], [5.232, 3.725, 25.404], [1.742, 4.323, 19.876], [3.492, 5.526, 19.761], [10.49, 1.333, 23.399], [3.484, 7.829, 24.983], [8.825, 7.254, 12.776], [5.206, 3.609, 18.172], [8.724, 5.4, 21.719], [8.729, 0.105, 21.81], [8.732, 3.726, 25.405], [6.982, -0.096, 19.7], [10.486, 9.303, 23.596], [6.921, 7.778, 19.426], [1.794, 7.969, 21.487], [6.983, 4.051, 23.591], [3.388, 6.857, 21.33], [10.744, 3.125, 20.572], [5.235, 6.532, 25.35], [3.482, 6.58, 23.396], [10.494, 6.583, 23.397], [3.899, 0.253, 19.546], [8.732, 5.166, 23.878], [10.035, 0.254, 19.519], [3.48, 4.053, 23.594], [8.733, -0.085, 23.883], [5.236, 8.974, 25.408], [8.732, 8.975, 25.408], [1.736, 8.979, 25.413], [5.014, 4.155, 20.164], [3.187, 3.026, 20.399], [1.658, 8.075, 18.157], [8.341, 2.458, 20.685], [7.538, 6.493, 17.528], [3.372, 4.786, 16.176], [0.67, 4.905, 14.923], [1.497, 6.504, 17.344], [5.38, 10.354, 14.911], [4.88, 3.994, 16.445], [10.514, 8.224, 11.032], [8.902, 4.478, 18.024], [10.467, 3.297, 14.27], [8.939, 3.85, 13.629], [9.582, 8.551, 15.493], [6.348, 4.05, 13.549], [5.518, 8.923, 15.815], [0.632, 7.733, 13.689], [2.652, 6.495, 14.352], [1.599, 3.296, 13.268], [8.729, 8.717, 17.632], [5.501, 9.256, 17.573], [10.148, 2.867, 15.94], [6.16, 5.127, 15.869], [10.406, 1.441, 13.527], [10.832, 8.163, 19.346], [9.458, 6.482, 16.287]]}, "run_times": ["melt and quench of 2 cells with the learned potential PET-MAD, 64 runs (170 atoms): 2,538 to 6,444 s each on 4 vCPUs (AMD EPYC, Intel Xeon).", "r²SCAN relaxation, 128 runs (170 atoms): 143 to 1,009 s each on 16 vCPUs (AMD EPYC, Intel Xeon).", "HSE06 single point, 4 runs (170 atoms): 505 to 1,265 s each on 16 vCPUs (AMD EPYC, Intel Xeon)."]}